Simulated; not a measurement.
{"film": "amorphous In–Ga–Zn oxide (In:Ga:Zn = 1:3:6)", "defect": "one added H", "method": "Plane-wave PAW DFT in VASP 6.6.1, with the potentials In_d, Ga_d_GW, Zn, O and H, at 450 eV, in a periodic amorphous cell of about 72 metal atoms, made self-consistent at the one k-point (¼, ¼, ¼). Each run begins with a rough one in PBEsol, which in a charged cell gives a BRMIX warning, as it starts from neutral atoms. Every run is a single point at a structure that r²SCAN relaxed in our DFT code, in a cell that a learned potential had quenched. A defect's structure is a minimum from a search about one site. It needn't be the lowest there, nor its charge the stable one. The cell has one defect for about 100 O, and a uniform background cancels any charge. Its O are matched to the perfect film's by the least movement, which also names any vacant site, and a distance from the defect is from the nearest of that site and its H. r²SCAN and LAK are meta-GGAs, and HSE06 is a screened hybrid. A shift is a core electron's binding energy, as XPS sees it, less its element's mean in the perfect cell. An initial-state shift has no hole, and is that of the depth of r²SCAN's 1s level, for the metals too. A shift with the hole comes from the cost in total energy of taking an electron from one atom's O 1s, In 3d, Ga 2p or Zn 2p shell and out of the cell, while the valence electrons relax, without spin, and the atoms and the other core electrons are held. That cost less the 1s level's depth is set against its mean over eight O, or two atoms of that metal, drawn at random from the perfect cell, and the difference is added to the initial-state shift. A defect's cell is aligned with the perfect one on the levels of the half of the atoms that lie furthest from the defect. The atoms described are any hydroxyl's O, the nearest metal to any H on metal and, where electrons are trapped, the nearby metal or pair of metals whose spheres gain most s electrons in r²SCAN. Beside an H, those must also match the metals that hold the electrons in our DFT code. If that leaves no O or no metal, the most changed one is added, which is that within 4 Å whose 1s level the defect moves most, up or down. In, Ga and Zn count as bonded to O within 2.65, 2.35 and 2.5 Å, and to H within 2.45, 2.2 and 2.25, and H to O within 1.3.", "film's_making": "The film is modelled by 8 cubic, periodic and stoichiometric cells of 154 atoms, with no surface and no hydrogen of their own. A learned potential cooled each from a melt, at 10 K/ps from 1,900 to 700 K, at no pressure. r²SCAN relaxed the cells to zero pressure, though a cube keeps a shear stress of about 1 GPa, and aged them: it put a vacancy (neutral, and +2) or a proton at each O, or a hydride beside each metal atom, relaxed, undid that and relaxed again, and kept any form that was over 0.04 eV lower with no O–O or metal–metal bond. A wider search can still find lower ones. A sputtered or ALD film isn't made so, and its structure may differ.", "known_errors": "An initial-state shift can have the wrong sign beside a defect: in our first 450 or so defects, r²SCAN's hole added 0.4 to 1.0 eV at a hydroxyl, and took 0.3 to 1.0 eV from a metal with trapped electrons, 0.2 ± 0.1 from a hydride's metal and 0.1 ± 0.2 from an O beside a vacancy. Beside a charged defect that was alone, with no free carriers, the shifts would be roughly 0.2 eV higher for each positive charge and lower for each negative one, which can be 100% of them, and that isn't added. The few drawn atoms leave the zero of the shifts with a hole unsure by about 0.04 eV, or 8% of a shift of 0.5 eV. In five defects' cells, a cutoff of 600 eV or four k-points moved r²SCAN's shifts by at most 0.01 eV, or 2% of their mean size. Between gases, such shifts were within about 5% of those of PySCF with all electrons, though each metal had only two or three gases. No larger cell was tried, and no second code has repeated a film.", "lab_check": "Against hydroxyls' measured O 1s shifts in eight crystalline hydroxides and oxyhydroxides, r²SCAN's were 14% (0.16 eV) off on average, mostly too small, which passes our bar of 25%. LAK's and HSE06's were 12% off. In amorphous InGaZnO₄, ZnGa₂O₄ and ZnAl₂O₄, seven separations of O 1s from a metal's line, less the same in that metal's own oxide, were 92% (0.23 eV) off in r²SCAN, which misses that bar, though the sources themselves scatter by 0.1 to 0.3 eV. The shifts of metal–metal bonds in GaSe and InSe had the right sign and were 33% too small, but are too few for a test. No shift at a vacancy or a hydride was checked.", "series": "XPS shifts: added H atoms in amorphous In–Ga–Zn oxide (In:Ga:Zn = 1:3:6)", "cell": {"name": "cell 4, site 107", "atoms_with_no_defect": "In7 Ga21 Zn42 O84", "side_Å": 12.47, "film's_density_g/cm³": 5.44}, "charge": "+1", "hydrogen_is": "a hydroxyl", "atoms_within_4_Å_of_the_defect_or_described_below,_by_their_numbers_in_this_cell,_xyz_in_Å": "H 154: 0.00 0.00 0.00; O 71: -0.74 0.36 0.51; O 78: 1.55 -0.07 -1.58; Zn 63: -0.19 1.70 1.85; In 5: -2.42 -0.71 -0.29; O 100: -1.15 -2.43 -0.37; O 87: 1.82 1.74 1.16; Zn 38: 1.97 -0.16 1.96; Zn 56: 0.05 0.29 -2.77; In 6: 1.80 1.89 -0.97; O 134: -1.56 -0.67 -2.33; O 118: 0.96 -1.85 2.21; O 102: -0.09 2.93 -0.94; Zn 36: 0.04 -3.04 0.97; O 152: 0.56 0.67 3.27; Zn 57: -2.19 2.68 -0.06; Ga 23: -1.04 -2.58 -2.21; O 103: -3.37 1.22 -0.56; O 131: -3.24 -1.24 1.55; O 104: -1.24 3.25 1.57; Zn 48: -0.19 -1.03 3.76; Zn 45: 2.98 -1.18 -2.33", "about_this_form": ["The perfect film here is a lower form of the cell, to which the search for this defect led, though the drawn atoms are the first form's."], "atoms": [{"line": "O 1s of atom 71", "is": "a hydroxyl's O", "neighbours_(and_how_many_O_each_metal_has)": "Zn at 1.97 Å (4 O), In at 2.15 Å (5 O); H at 0.970 Å", "from_the_defect_Å": 0.97, "in_the_perfect_film": "Zn at 1.92 Å (4 O), Zn at 1.98 Å (4 O), In at 2.03 Å (5 O)", "moved_from_there_Å": 1.03, "initial-state_shift_in_r²SCAN_eV": 0.14, "of_which_the_change_from_the_perfect_film_eV": 0.83, "shift_with_the_hole_eV": {"r²SCAN": 0.86, "LAK": 0.99, "HSE06": 0.87}}, {"line": "Zn 2p of atom 48", "is": "the most changed metal within 4 Å", "neighbours": "O at 1.90, 1.93, 2.10 and 2.19 Å; nearest metal Zn at 2.66 Å", "from_the_defect_Å": 3.9, "in_the_perfect_film": "O at 1.90, 1.98, 2.01 and 2.09 Å; nearest metal Zn at 2.81 Å", "moved_from_there_Å": 1.01, "initial-state_shift_in_r²SCAN_eV": 0.7, "of_which_the_change_from_the_perfect_film_eV": 0.82, "shift_with_the_hole_eV": {"r²SCAN": 0.63, "LAK": 0.62, "HSE06": 0.66}}], "other_atoms_within_4_Å": {"columns": "the atom (and its neighbours), its distance from the defect in Å, its initial-state shift in r²SCAN, and the change in that from the perfect film, in eV", "rows": ["O 78 (InZn2) 2.22 -0.07 0.26", "Zn 63 (4 O) 2.52 0.18 0.16", "In 5 (5 O) 2.54 -0.25 -0.04", "O 100 (InGaZn) 2.71 -0.64 -0.01", "O 87 (InGaZn2) 2.77 0.57 0.04", "Zn 38 (4 O) 2.78 0.63 0.23", "Zn 56 (4 O) 2.78 -0.11 0.03", "In 6 (5 O) 2.79 0.34 0.18", "O 134 (InGaZn2) 2.88 -0.32 -0.08", "O 118 (Zn4) 3.04 0.33 0.31", "O 102 (In2Zn2, was In2Zn) 3.08 -0.21 0.16", "Zn 36 (4 O) 3.19 -0.25 0.15", "O 152 (InZn3) 3.39 0.36 0.49", "Zn 57 (4 O, was 3 O) 3.46 0.26 -0.31", "Ga 23 (5 O) 3.55 -0.47 -0.05", "O 103 (InGaZn) 3.62 0.39 -0.25", "O 131 (InZn2, was InZn3) 3.80 -0.53 -0.51", "O 104 (Zn4) 3.81 0.17 -0.08", "Zn 45 (4 O) 3.96 0.20 0.20"]}, "initial-state_shifts_in_r²SCAN_of_the_cell's_83_O_other_than_a_hydroxyl's": {"mean_change_from_the_perfect_film_of_the_10_within_4_Å_eV": 0.03, "greatest_eV": {"here": 0.97, "at_the_same_sites_in_the_perfect_film": 0.87}, "number_over_+0.8_eV": {"here": 2, "at_the_same_sites_in_the_perfect_film": 2}}, "rough_addition_to_the_shifts_beside_the_defect_if_it_were_alone,_with_no_background_or_free_carriers,_as_a_point_charge_in_the_film's_calculated_static_permittivity_eV": 0.23, "mean_seconds_for_one_hole_on_16_vCPUs,_with_the_last_two_starting_from_r²SCAN's_orbitals": {"the start in PBEsol": 280, "r²SCAN": 401, "LAK": 540, "HSE06": 2612}, "run_times": ["r²SCAN ground state, with core levels and field gradients, in VASP, 2 runs (154 to 155 atoms): 480 to 485 s each on 16 vCPUs (Intel Xeon).", "single points with a core hole in r²SCAN, then LAK, then HSE06, in VASP, 2 runs (155 atoms): 3,701 to 3,968 s each on 16 vCPUs (AMD EPYC).", "LAK ground state, with core levels and field gradients, in VASP (155 atoms): 576 s on 16 vCPUs (Intel Xeon).", "HSE06 ground state, with core levels and field gradients, in VASP (155 atoms): 2,401 s on 16 vCPUs (Intel Xeon)."]}